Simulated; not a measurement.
{"formula": "Rb2CuVS4", "space_group": "Fddd", "property": "relaxed structure and ground state", "method": {"name": "B3LYP", "program": "dft", "in_general": "The crystal is relaxed with density functional theory in a plane-wave PAW code, using B3LYP, a hybrid functional that was fitted to molecules, with a fifth of exact exchange, with spin. DFT starts from a learned potential's guess (PET-MAD or PET-OMat) where that lies near the starting structure, and from the starting structure too where the guess goes far. A few collinear magnetic orders are tried wherever a moment survives, and the relaxation keeps the starting symmetry unless such an order lowers it. All this is at 0 K, for perfectly ordered crystals, without zero-point energy, spin–orbit coupling, a Hubbard U or long-range dispersion forces. Here r²SCAN relaxes each crystal first and searches its magnetic orders. B3LYP then relaxes it again on a coarser k-mesh, and its energy is corrected to the usual mesh by the change that r²SCAN shows between the two. In HSE06, where we tested it, that leaves an error of about 2 meV per atom in an insulator, and up to 20 in a metal. Where both functionals give a crystal no moments and a gap of over 0.15 eV, and r²SCAN shows that the coarser mesh displaces its structure, that is corrected in the same way."}, "values": {"volume_Å3_per_atom": 29.21, "density_g_per_cm3": 2.94, "band_gap_eV": 2.69, "least_direct_gap_eV": 2.92, "magnetic_order": "none"}, "structure": {"origin_choice": 2, "cell": {"a": 5.55, "b": 13.877, "c": 24.276}, "sites": [["Rb", "16g", 0.125, 0.125, 0.4481], ["Cu", "8a", 0.125, 0.125, 0.125], ["V", "8b", 0.125, 0.125, 0.625], ["S", "32h", 0.0984, 0.2839, 0.9265]], "relaxed_in": "B3LYP", "starting_structure": "a measured one from the Crystallography Open Database", "before_relaxation": {"space_group": "Fddd", "origin_choice": 2, "cell": {"a": 5.448, "b": 13.31, "c": 23.431}, "sites": [["Rb", "16g", 0.125, 0.125, 0.4469], ["Cu", "8a", 0.125, 0.125, 0.125], ["V", "8b", 0.125, 0.125, 0.625], ["S", "32h", 0.105, 0.2802, 0.9284]]}}, "measured": ["Measured at 293 K: a = 5.448 Å, b = 13.310 Å and c = 23.431 Å (Rumpf et al., European Journal of Solid State and Inorganic Chemistry 34, 1187, 1997; COD 4030899). The relaxed volume is 10.0% larger. In the measured cell, the relaxed fractional coordinates put every atom within 0.08 Å of its measured place."], "notes_on_the_results": {"notes": ["Relaxed Rb₂CuVS₄: space group Fddd, 16 atoms in the primitive cell, 29.21 Å³ per atom, 2.94 g/cm³", "Neighbours: Rb has 8 S at 3.47 to 3.74 Å. Cu has 4 S at 2.35 Å and 2 V at 2.78 Å [CuS₄ tetrahedron, angles 98 to 116°]. V has 4 S at 2.17 Å and 2 Cu at 2.78 Å [VS₄ tetrahedron]. S has 1 V at 2.17 Å, 1 Cu at 2.35 Å (V–S–Cu 76°) and 4 Rb at 3.47 to 3.74 Å.", "Formation energy: −1.245 eV per atom, from bcc Rb (space group Im-3m), fcc Cu (space group Fm-3m), bcc V (space group Im-3m) and orthorhombic S₈ (space group Fddd).", "Magnetism: no moments.", "r²SCAN had relaxed the crystal to 26.89 Å³ per atom.", "Band gap (B3LYP): 2.69 eV, indirect, from a point near k = (0.49, 0, 0) to Γ. The least direct gap is 2.92 eV, at a point near k = (0.46, 0, 0). On this structure r²SCAN's gap is 1.45 eV, and its least direct gap is 1.69 eV. Here k is in the reciprocal axes of the conventional cell."]}, "run_times": {"this_calculation": ["r²SCAN single point, 3 runs (16 atoms): from 9 s (24 k-points) to 19 s (120 k-points) on 4 vCPUs (AMD EPYC), summing to 41 s.", "r²SCAN single point (16 atoms, 160 k-points): 7 s on 16 vCPUs (AMD EPYC).", "r²SCAN relaxation (16 atoms, 20 k-points, 5 steps): 12 s on 4 vCPUs (AMD EPYC).", "B3LYP relaxation (16 atoms, 24 k-points, 6 steps): 67 s on 16 vCPUs (AMD EPYC).", "r²SCAN single point with band energies (16 atoms, 20 k-points, bands at 64 k-points): 9 s on 16 vCPUs (AMD EPYC).", "r²SCAN single point with band energies (16 atoms, 20 k-points, bands at 14 k-points): 9 s on 4 vCPUs (AMD EPYC).", "B3LYP single point with band energies (16 atoms, 40 k-points, bands at 2 k-points): 53 s on 32 vCPUs (Intel Xeon).", "Together these used 55 vCPU-minutes."]}}